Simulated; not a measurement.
{"formula": "Cd4P2I3", "space_group": "Pbca", "property": "relaxed structure and ground state", "method": {"name": "optB88-vdW", "program": "VASP 6.6.1", "in_general": "The crystal is relaxed with density functional theory in VASP, a plane-wave PAW code, using optB88-vdW, a nonlocal van der Waals functional, with spin. DFT starts from a learned potential's guess (PET-MAD or PET-OMat) where that lies near the starting structure, and from the starting structure too where the guess goes far. A few collinear magnetic orders are tried wherever a moment survives, and the relaxation keeps the starting symmetry unless such an order lowers it. All this is at 0 K, for perfectly ordered crystals, without zero-point energy, spin–orbit coupling or a Hubbard U. VASP gives the energies, forces and stresses, and our own optimiser moves the atoms and the cell, with the stress corrected for the finite cutoff.", "caveats": ["Spin–orbit coupling, which is left out, may narrow this gap. In our tests on 207 iodides, pooled over methods from PBE and r²SCAN to hybrids and G₀W₀, it took 0.2 eV off the gap in the median, and up to 0.5."]}, "structure": {"cell": {"a": 12.736, "b": 13.049, "c": 12.826}, "sites": [["Cd", "8c", 0.0417, 0.2141, 0.0711], ["Cd", "8c", 0.0876, 0.0615, 0.7914], ["Cd", "8c", 0.0949, 0.5154, 0.9289], ["Cd", "8c", 0.203, 0.5903, 0.577], ["P", "8c", 0.0534, 0.5467, 0.4519], ["P", "8c", 0.0959, 0.1031, 0.5979], ["I", "8c", 0.0635, 0.7468, 0.6762], ["I", "8c", 0.1855, 0.078, 0.2462], ["I", "8c", 0.2469, 0.6811, 0.9289]], "relaxed_in": "optB88-vdW", "starting_structure": "a measured one from the Crystallography Open Database", "before_relaxation": {"space_group": "Pbca", "cell": {"a": 12.654, "b": 12.89, "c": 12.725}, "sites": [["Cd", "8c", 0.041, 0.2146, 0.0735], ["Cd", "8c", 0.0881, 0.0579, 0.7902], ["Cd", "8c", 0.0947, 0.5178, 0.9304], ["Cd", "8c", 0.2032, 0.5928, 0.5745], ["P", "8c", 0.0531, 0.5476, 0.452], ["P", "8c", 0.0964, 0.102, 0.5982], ["I", "8c", 0.0631, 0.7485, 0.676], ["I", "8c", 0.1828, 0.0748, 0.247], ["I", "8c", 0.2471, 0.6812, 0.9296]]}}, "values": {"volume_Å3_per_atom": 29.61, "density_g_per_cm3": 5.56, "formation_energy_eV_per_atom": -0.359, "band_gap_eV": 1.38, "least_direct_gap_eV": 1.38, "magnetic_order": "none"}, "measured": ["Measured at an unlisted temperature: a = 12.654 Å, b = 12.890 Å and c = 12.725 Å (Rebbah et al., Acta Crystallographica B, 1980; COD 1001135). The relaxed volume is 2.7% larger. In the measured cell, the relaxed fractional coordinates put every atom within 0.06 Å of its measured place."], "notes_on_the_results": {"notes": ["Relaxed Cd₄P₂I₃: space group Pbca, 72 atoms in the primitive cell, 29.61 Å³ per atom, 5.56 g/cm³", "Neighbours: Cd1 has 2 P at 2.51 and 2.52 Å (167° apart) and 4 I at 3.28 to 3.54 Å [1 more I at 3.92 Å]. Cd2 has 2 P at 2.53 and 2.54 Å (157° apart) and 3 I (1 at 3.12, 1 at 3.16 and 1 at 3.46 Å) [1 more I at 3.96 Å]. Cd3 has 2 P at 2.66 and 2.71 Å, 2 I at 2.88 and 2.90 Å and 1 Cd at 3.05 Å [CdP₂I₂ tetrahedron, angles 93 to 116°]. Cd4 has 2 P at 2.55 and 2.58 Å (145° apart), 3 I (1 at 2.99, 1 at 3.10 and 1 at 3.58 Å) and 1 Cd at 3.48 Å [1 more I at 4.07 Å]. P1 has 1 P at 2.20 Å and 3 Cd (1 at 2.52, 1 at 2.53 and 1 at 2.55 Å). P2 has 5 Cd at 2.51 to 2.71 Å. I1 has 4 Cd at 2.99 to 3.54 Å. I2 and I3 have 4 Cd at 2.88 to 3.58 Å.", "Formation energy: −0.359 eV per atom, from hcp Cd (space group P6_3/mmc), black P (space group Cmce; measured enthalpies usually start from red P or else from white P, which lies higher) and solid I₂ (space group Cmce).", "Magnetism: no moments survive from a start with parallel spins.", "Band gap (optB88-vdW): 1.38 eV, direct, at Γ. Spin–orbit coupling, which is left out, may narrow this gap. In our tests on 207 iodides, pooled over methods from PBE and r²SCAN to hybrids and G₀W₀, it took 0.2 eV off the gap in the median, and up to 0.5."]}, "run_times": {"this_calculation": ["The learned potential PET-MAD, first guess at the structure, which DFT may not use (72 atoms): 16 s on 4 vCPUs (AMD EPYC).", "VASP, optB88-vdW single point, 2 runs (72 atoms): 13 min (2 k-points, spin-polarised, light settings) and 22 min (3×3×3 k-mesh) on 32 vCPUs (AMD EPYC).", "The learned potential PET-OMat, finite-difference Hessian to precondition DFT's relaxation (72 atoms): 22 s on 4 vCPUs (AMD EPYC).", "VASP, optB88-vdW relaxation (72 atoms, 2 k-points, 4 steps): 33 min on 32 vCPUs (AMD EPYC).", "VASP, optB88-vdW single point with band energies (72 atoms, 4 k-points, bands at 43 k-points): 1.9 h on 32 vCPUs (AMD EPYC).", "Together these used 97 vCPU-hours."]}}